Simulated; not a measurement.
{"title": "On YF₃(010), one Y atom takes 1 CO", "sort": "ligand addition", "process": "A model of a step in thermal atomic layer etching. Materials and reagents are varied systematically, so this pair needn't be a known or workable etch.", "surface": "YF₃(010). The reacting atom is one of the top Y atoms, chosen for its low coordination. It starts with 8 F as neighbours, of which no F is terminal.", "notation": "Each energy is that of its equation's right side less the left, so it's negative where energy is released. What isn't in square brackets is a gas.", "series": [{"series": "On fluorides and fluorinated surfaces, a metal atom takes 1 CO", "what_changes": "the surface", "here": "YF₃(010)"}, {"series": "On YF₃(010), one Y atom takes 1 of a neutral base", "what_changes": "the ligand", "here": "CO"}, {"series": "On YF₃(010), one Y atom takes one CO after another", "what_changes": "their number", "here": 1}], "method": {"slab": "The slab was cut from the crystal, at r²SCAN+rVV10's lattice, as a stoichiometric and nonpolar one whose ending the learned potential PET-MAD chose. Both its sides were relaxed in r²SCAN+rVV10 before its lowest atoms were held. For this record DFT relaxed all but the 36 held atoms of the slab's 144 (Y₃₆F₁₀₈), in a periodic cell of 13.02 by 13.46 Å at 71° (1.66 nm²) that is 30 Å high.", "dft": "Plane-wave PAW DFT in our DFT code, with a cutoff of 570 eV (around which the plane waves fade out), the Γ point alone, Gaussian smearing of 0.02 eV and a dipole correction. Each gas is one molecule in a box, at the same cutoff. Structures were converged on r²SCAN+rVV10's own forces, to 0.03 eV/Å unless a doubt says otherwise, by our optimiser, in which a learned potential only chooses the next point. Each energy is then a single point with a search for lower electronic states, magnetic ones included. The values in HSE06-D3(BJ), rev-vdW-DF2, RPBE and ωB97M-V are such single points on r²SCAN+rVV10's structures, and not those methods' own minima or saddles. RPBE has no dispersion term, so can put a state that dispersion binds, as it does a large adsorbed molecule, far too high.", "search": "Each changed surface was searched with the potential PET-MAD-S 1.6, learned from r²SCAN without spin, with D3(BJ) added, in 144 to 480 relaxations from random starts, short hot dynamics, ligands placed anew and hops of anions. Only forms in which every ligand is whole and bonded to the reacting atom, and no other metal atom has moved by over 1.6 Å, were counted. Those counts include a deeper search, from new starts and with more moves of anions, for the surface without its Y atom and 3 F. The vacancy was also searched without the limit on moves, which gained 0.1 eV at most. Molecules' shapes and spins were searched with the learned potential OrbMol-v2. DFT relaxed the lowest one or few of each, and its own lowest is given. A lower form may exist.", "crystal": "The bulk crystal is YF₃ in the space group Pnma, relaxed in r²SCAN+rVV10, with a 4×3×5 mesh of k-points."}, "known_errors": ["This sort of step hasn't been checked against measurements on surfaces.", "A search with twice the effort and another seed led DFT to a form of one of the changed surfaces over 0.1 eV lower in 11 of 46 repeated cases (by up to 1.33 eV). Those repeats were made without any deeper search. On halides, slabs with 1.5 to 2.1 times the atoms changed 12 cases' energies by 0.076 eV on average (2.1% of their mean size), and by at most 0.22. VASP, on the same structures and where it found the same total moments, changed 26 cases' energies by 0.035 eV on average (1.3% of their mean size), and by at most 0.18. A finer k-mesh changed 24 cases' energies by 0.007 eV on average (0.2% of their mean size), and by at most 0.08.", "With two or more ligands on the atom, one search alone can miss a far lower form. ", "Molecules and crystals passed our check of the changes between like cases, against measured or tabulated enthalpies, which include the vibrations that these energies lack. r²SCAN+rVV10's mean errors, with their shares of the enthalpies' mean size, were 0.17 eV (5%) for 19 sublimations of halides, 0.10 eV (9%) for 13 gaseous dimers and adducts, 0.31 eV (33%) for 9 gas reactions that each exchange two to four F for Cl (half of it from InF₃ alone) and 0.33 eV (35%) for 4 reactions that form gaseous acetylacetonates. In the first two groups its values mostly lie above the enthalpies. On r²SCAN+rVV10's structures the four shares were 4, 8, 50 and 52% in HSE06-D3(BJ); 11, 10, 39 and 46% in rev-vdW-DF2; 43, 42, 41 and 53% in RPBE; 4, 5, 35 and 24% in ωB97M-V.", "Energies are electronic ones, extrapolated to no smearing, with no zero-point, thermal or entropy terms and no spin–orbit coupling. They hold for this slab and coverage, and the slab's size wasn't varied for this case.", "These are differences between minima. No barrier was calculated, nor any decomposition of the ligands, and each gas is the one written molecule, though some would condense or form larger ones."], "values": [{"quantity": "energy to take up the last ligand", "definition": "[the starting surface] + CO → [the surface with 1 CO on its Y atom]", "eV": {"r²SCAN+rVV10": -0.46, "HSE06-D3(BJ)": -0.41, "rev-vdW-DF2": -0.38, "RPBE": -0.03, "ωB97M-V": -0.42}, "agreement": "The 4 methods with dispersion agree on the sign, and span 0.08 eV, or 17% of r²SCAN+rVV10's value."}, {"quantity": "energy for the atom to leave with its ligands", "definition": "[the surface with 1 CO on its Y atom] → [the surface without its Y atom and 3 F] + YF₃(CO)", "eV": {"r²SCAN+rVV10": 6.48, "HSE06-D3(BJ)": 5.87, "rev-vdW-DF2": 5.46, "RPBE": 3.14, "ωB97M-V": 6.58}, "agreement": "The 4 methods with dispersion agree on the sign, and span 1.12 eV, or 17% of r²SCAN+rVV10's value. RPBE, without dispersion, has the same sign as r²SCAN+rVV10."}, {"quantity": "energy for the atom to leave as its plain halide", "definition": "[the starting surface] → [the surface without its Y atom and 3 F] + YF₃", "eV": {"r²SCAN+rVV10": 6.57, "HSE06-D3(BJ)": 5.97, "rev-vdW-DF2": 5.6, "RPBE": 3.51, "ωB97M-V": 6.66}, "agreement": "The 4 methods with dispersion agree on the sign, and span 1.06 eV, or 16% of r²SCAN+rVV10's value. RPBE, without dispersion, has the same sign as r²SCAN+rVV10."}, {"quantity": "energy of the whole removal from this site", "definition": "[the starting surface] + CO → [the surface without its Y atom and 3 F] + YF₃(CO)", "eV": {"r²SCAN+rVV10": 6.02, "HSE06-D3(BJ)": 5.45, "rev-vdW-DF2": 5.08, "RPBE": 3.11, "ωB97M-V": 6.16}, "agreement": "The 4 methods with dispersion agree on the sign, and span 1.08 eV, or 18% of r²SCAN+rVV10's value. RPBE, without dispersion, has the same sign as r²SCAN+rVV10."}, {"quantity": "energy of the whole removal from the bulk crystal", "definition": "[one Y atom's share of the bulk crystal] + CO → YF₃(CO)", "eV": {"r²SCAN+rVV10": 4.27, "HSE06-D3(BJ)": 3.98, "rev-vdW-DF2": 3.6, "RPBE": 2.22, "ωB97M-V": 4.32}, "agreement": "The 4 methods with dispersion agree on the sign, and span 0.72 eV, or 17% of r²SCAN+rVV10's value. RPBE, without dispersion, has the same sign as r²SCAN+rVV10."}], "states": {"about": "All of these are r²SCAN+rVV10's, unless a key names another method. An atom's number is its place in the cell, and a bonded neighbour is any atom within about 1.3 times the sum of the covalent radii. A slab's gap and edges are those of the whole thin slab at its k-points, surface states and underside included, so they aren't the material's own. Where a molecule has no bound empty level, its LUMO is a state of its box. The dipole is the whole cell's, and is positive where its positive end is on top. Numbers differ from state to state. Positions are those of the reacting atom, its ligands and their bonded neighbours, or of the atoms around a vacancy, with the vacuum along +z.", "each": [{"state": "the starting surface", "formula": "Y₃₆F₁₀₈", "bonded_neighbours_Å": {"Y27": "8 F at 2.22 to 2.46"}, "bonds_that_tie_it_to_the_surface_Å": {"Y27": [2.22, 2.22, 2.26, 2.27, 2.28, 2.32, 2.39, 2.46]}, "bader_charges_e": {"Y27": 2.43}, "gap_eV": {"r²SCAN+rVV10": 7.86, "HSE06-D3(BJ)": 9.2}, "band_edges_from_the_vacuum_eV": {"r²SCAN+rVV10": {"highest_filled": -9.48, "lowest_empty": -1.62}, "HSE06-D3(BJ)": {"highest_filled": -10.58, "lowest_empty": -1.39}}, "dipole_e_Å": 0.01, "positions_Å": "Y27 10.50 5.57 14.11; F57 12.57 6.51 14.15; F61 10.30 7.43 12.80; F67 8.23 6.51 14.16; F95 11.31 3.32 14.16; F101 11.38 5.33 11.98; F102 9.23 4.24 12.80; F124 10.25 7.39 15.37; F128 9.29 4.20 15.37"}, {"state": "the surface with 1 CO on its Y atom", "formula": "Y₃₆COF₁₀₈", "bonded_neighbours_Å": {"Y27": "8 F at 2.25 to 2.46, C145 2.70"}, "bonds_that_tie_it_to_the_surface_Å": {"Y27": [2.25, 2.26, 2.28, 2.29, 2.3, 2.35, 2.39, 2.46]}, "ligands'_bonds_to_metal_atoms_Å": ["CO: C145–Y27 2.70"], "rise_from_its_starting_place_Å": 0.05, "bader_charges_e": {"Y27": 2.41, "C145": 1.2, "sum over the ligands": 0.03}, "gap_eV": {"r²SCAN+rVV10": 6.97, "HSE06-D3(BJ)": 8.64}, "band_edges_from_the_vacuum_eV": {"r²SCAN+rVV10": {"highest_filled": -9.37, "lowest_empty": -2.41}, "HSE06-D3(BJ)": {"highest_filled": -10.45, "lowest_empty": -1.81}}, "dipole_e_Å": 0.1, "positions_Å": "Y27 10.51 5.57 14.16; F57 12.58 6.52 14.13; F61 10.31 7.42 12.81; F67 8.23 6.51 14.17; F95 11.30 3.31 14.19; F101 11.38 5.32 11.99; F102 9.24 4.23 12.81; F124 10.24 7.43 15.38; F128 9.21 4.17 15.37; C145 11.53 5.24 16.64; O146 11.86 5.15 17.71"}, {"state": "CO", "formula": "CO", "bader_charges_e": {"C1": 1.21}}, {"state": "the surface without its Y atom and 3 F", "formula": "Y₃₅F₁₀₅", "other_starts_relaxed_by_dft_lie_higher_by_eV": [0.08, 0.15], "bonded_neighbours_Å": {"F100": "Y27 2.15, Y29 2.22", "F60": "Y11 2.14, Y12 2.28", "F99": "Y12 2.16, Y26 2.18", "F124": "Y11 2.20, Y30 2.24", "F93": "Y25 2.17, Y27 2.21", "Y27": "F100 2.15, F96 2.20, F93 2.21, F103 2.22, F107 2.28, F125 2.28, F102 2.41", "Y11": "F60 2.14, F124 2.20, F70 2.23, F121 2.24, F64 2.25, F66 2.28, F57 2.48", "F56": "Y8 2.17, Y34 2.24"}, "gap_eV": {"r²SCAN+rVV10": 7.24, "HSE06-D3(BJ)": 8.47}, "dipole_e_Å": 0.33, "positions_Å": "Y11 9.01 8.77 13.99; Y27 9.16 2.35 14.03; F56 13.67 7.05 15.16; F60 10.40 7.58 12.88; F93 11.24 2.96 14.44; F99 11.41 5.34 11.85; F100 9.31 4.11 12.81; F124 8.19 6.81 14.54"}, {"state": "YF₃(CO)", "formula": "YCOF₃", "bonded_neighbours_Å": {"Y1": "F2 2.00, F3 2.00, F4 2.00, C5 2.69"}, "bader_charges_e": {"Y1": 2.29, "F2": -0.78, "F3": -0.78, "F4": -0.78, "C5": 1.18}, "homo_lumo_gap_eV": {"r²SCAN+rVV10": 5.02, "HSE06-D3(BJ)": 6.69}, "positions_Å": "Y1 8.47 7.26 8.19; F2 9.50 6.44 6.68; F3 6.51 6.88 8.38; F4 9.45 8.18 9.68; C5 8.09 9.56 6.85; O6 7.94 10.52 6.30"}, {"state": "YF₃", "formula": "YF₃", "bonded_neighbours_Å": {"Y1": "F2 1.99, F4 1.99, F3 1.99"}, "bader_charges_e": {"Y1": 2.32, "F4": -0.77}}]}, "run_times": ["r²SCAN+rVV10 relaxation in our DFT code, with the learned potential PET-MAD choosing the steps, 8 runs (140 to 146 atoms): 48 to 87 s each on 16 vCPUs (AMD EPYC).", "r²SCAN+rVV10 single point in our DFT code, with a search for lower electronic states, 8 runs (140 to 146 atoms): 97 to 217 s each on 16 vCPUs (AMD EPYC, Intel Xeon).", "search for low forms with the learned potential PET-MAD and D3(BJ), 5 runs (140 to 146 atoms): 1,543 to 5,103 s each on 16 vCPUs (AMD EPYC, Intel Xeon).", "search for low forms with the learned potential PET-MAD and D3(BJ) (144 atoms): 2,673 s on 32 vCPUs (AMD EPYC).", "rev-vdW-DF2 single point in our DFT code, with a search for lower electronic states, 4 runs (140 to 146 atoms): 47 to 138 s each on 16 vCPUs (AMD EPYC, AMD EPYC 9755).", "RPBE single point in our DFT code, with a search for lower electronic states, 4 runs (140 to 146 atoms): 35 to 157 s each on 16 vCPUs (AMD EPYC, Intel Xeon).", "HSE06-D3(BJ) single point in our DFT code, with a search for lower electronic states, 2 runs (140 to 144 atoms): 19 to 22 s each on one H200.", "ωB97M-V single point in our DFT code, with a search for lower electronic states, 2 runs (140 to 144 atoms): 54 s each on one H200.", "HSE06-D3(BJ) single point in our DFT code, with a search for lower electronic states (146 atoms): 687 s on 16 vCPUs (Intel Xeon).", "ωB97M-V single point in our DFT code, with a search for lower electronic states (146 atoms): 9,472 s on 16 vCPUs (Intel Xeon).", "search for a molecule's low forms with the learned potential OrbMol-v2, 3 runs (3 to 6 atoms): 7 to 20 s each on 8 vCPUs (AMD EPYC, Intel Xeon).", "r²SCAN+rVV10 relaxation of a molecule in our DFT code, with the learned potential OrbMol-v2 choosing the steps, 3 runs (2 to 6 atoms): 11 to 31 s each on 16 vCPUs (AMD EPYC).", "r²SCAN+rVV10 single point of a molecule in our DFT code, with a search for lower electronic states, 3 runs (2 to 6 atoms): 36 to 293 s each on 8 vCPUs (AMD EPYC, Intel Xeon).", "rev-vdW-DF2 single point of a molecule in our DFT code, with a search for lower electronic states, 3 runs (2 to 6 atoms): 18 to 39 s each on 8 vCPUs (AMD EPYC, AMD EPYC 9755).", "RPBE single point of a molecule in our DFT code, with a search for lower electronic states, 3 runs (2 to 6 atoms): 11 to 31 s each on 8 vCPUs (AMD EPYC, AMD EPYC 9755).", "HSE06-D3(BJ) single point of a molecule in our DFT code, with a search for lower electronic states, 2 runs (2 to 4 atoms): 18 to 25 s each on 8 vCPUs (AMD EPYC).", "ωB97M-V single point of a molecule in our DFT code, with a search for lower electronic states, 2 runs (2 to 4 atoms): 92 to 103 s each on 8 vCPUs (AMD EPYC).", "HSE06-D3(BJ) single point in our DFT code, with a search for lower electronic states (140 atoms): 21 s on one H100.", "ωB97M-V single point in our DFT code, with a search for lower electronic states (140 atoms): 56 s on one H100.", "HSE06-D3(BJ) single point of a molecule in our DFT code, with a search for lower electronic states (6 atoms): 25 s on 16 vCPUs (AMD EPYC).", "ωB97M-V single point of a molecule in our DFT code, with a search for lower electronic states (6 atoms): 100 s on 16 vCPUs (AMD EPYC).", "r²SCAN+rVV10 single point of the bulk crystal in our DFT code, with a search for lower electronic states (16 atoms): 11 s on 16 vCPUs (AMD EPYC).", "rev-vdW-DF2 single point of the bulk crystal in our DFT code, with a search for lower electronic states (16 atoms): 7 s on 16 vCPUs (AMD EPYC).", "RPBE single point of the bulk crystal in our DFT code, with a search for lower electronic states (16 atoms): 6 s on 16 vCPUs (AMD EPYC).", "HSE06-D3(BJ) single point of the bulk crystal in our DFT code, with a search for lower electronic states (16 atoms): 19 s on one H100.", "ωB97M-V single point of the bulk crystal in our DFT code, with a search for lower electronic states (16 atoms): 21 s on one H100."]}